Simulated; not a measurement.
{"formula": "YAsS", "space_group": "Pnma", "property": "band gap", "method": {"name": "HSE06, without phonons or spin–orbit coupling", "program": "dft", "known_error": "In our tests HSE06 closed several narrow gaps, of up to 0.3 eV, and an optical one of 0.75 eV. A zero can also be false where the real crystal has a lower symmetry."}, "notes": ["The calculation keeps the crystal's symmetry, so it could miss a gap that needs orbitals or charges to order, or atoms to pair."], "caution": "The crystal's structure or ground state is in some doubt; see the notes after the results.", "structure": {"cell": {"a": 17.009, "b": 3.817, "c": 3.854}, "sites": [["Y", "4c", 0.1458, 0.25, 0.2346], ["As", "4c", 0.0015, 0.25, 0.7151], ["S", "4c", 0.313, 0.25, 0.237]], "relaxed_in": "r²SCAN", "starting_structure": "a calculated one from the Open Quantum Materials Database"}, "values": {"band_gap_eV": 0.0}, "ground_state": {"method": "r²SCAN", "program": "dft", "energy_above_hull_meV_per_atom": 0, "band_gap_eV": 0.0, "magnetic_order": "none"}, "notes_on_the_results": {"notes": ["The bands touch, cross or nearly do, so any gap is under 0.05 eV.", "The band edges aren't followed once the gap has closed, so how far the bands overlap or have crossed is unknown.", "The remaining notes are on the crystal's structure and ground state.", "The ground state's bands, in r²SCAN, touch or overlap only slightly, and that functional can close a real gap."]}, "run_times": {"this_property": ["HSE06 single point with band energies (12 atoms, 96 k-points, bands at 9 k-points): 4.4 min on 16 vCPUs (AMD EPYC)."]}}